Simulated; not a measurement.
{"formula": "CoNi3Si8", "space_group": "Pm-3m", "property": "dilute substitutional solute", "of": {"solute": "Ba"}, "method": {"name": "r²SCAN supercell, relaxed in a fixed cell and corrected for its strain", "program": "dft", "known_error": "In pure non-magnetic metals, plain r²SCAN missed 22 measured heats of solution by 0.13 eV on average and up to 0.5, 32 changes of volume by 0.6 Å³ and up to 3.8, with transition metals' the worst, and 18 bindings with a vacancy by 0.07 eV and up to 0.2, and all three heats at saturation were 0.3 to 0.7 eV too high; no compound was checked."}, "notes": ["One atom of Ba took the place of one of Si or Co or Ni in a supercell of 48 atoms that repeats every 9.3 Å, and the atoms were relaxed in the fixed cell. Each of three unlike sites was calculated.", "No site between the atoms was calculated. Each relaxation kept its starting symmetry, so a lower form with less would have been missed. Zero-point motion and the entropy of vibrations are left out."], "caution": "Some of these results are doubtful; see the notes after them.", "values": {"replaces": "Si", "heat_of_solution_from_its_element_eV": 6.25, "chemical_potential_of_the_replaced_atom_for_that_heat_from_its_element_eV": -0.21, "heat_of_solution_at_saturation_eV": 7.37, "change_of_volume_Å3_per_solute_atom": 29.3, "strongest_binding_with_a_neighbouring_vacancy_that_is_not_rare_at_that_chemical_potential_eV": null}, "structure": {"cell": {"a": 5.351}, "sites": [["Co", "1a", 0, 0, 0], ["Ni", "3c", 0, 0.5, 0.5], ["Si", "8g", 0.2481, 0.2481, 0.2481]], "relaxed_in": "r²SCAN", "starting_structure": "an ordered model of a disordered alloy, made by putting other elements into a structure from the Materials Project or the Crystallography Open Database and relaxing it with the learned potential PET-OMat"}, "ground_state": {"method": "r²SCAN", "program": "dft", "energy_above_hull_meV_per_atom": 0, "magnetic_order": "none"}, "notes_on_the_results": {"notes": ["With a vacancy of Si at 2.70 Å, a check fails. The electrons or holes that it frees crowd the bands of so small a supercell, which can make its energy far too high. So any figure below for the binding energy is only as calculated, and doesn't count as a value.", "Its heat of solution on Si is 6.25 eV, counted from bcc Ba (space group Im-3m). That is for the growth of the host that favours the solute most, with a chemical potential, counted from the element at 0 K, of −0.21 eV for Si, in equilibrium with solid CoNiSi₄ from the Materials Project and solid NiSi from the Materials Project. It would be 8.27 eV on Co and 8.73 eV on Ni, in the growth that favours each. So those differences aren't site preferences. In a growth in which the host is poorest in Si, the Ba prefers the site of Si to that of Co by 2.76 eV. In a growth in which the host is poorest in Co, the Ba prefers the site of Si to that of Co by 1.81 eV. In a growth in which the host is poorest in Ni, the Ba prefers the site of Si to that of Co by 2.13 eV. At saturation the heat on Si is 7.37 eV, with chemical potentials, counted from the elements at 0 K, of −1.12 eV for Ba and −0.21 eV for Si, in equilibrium with solid CoNiSi₄ from the Materials Project, solid BaNiSi₂ from Alexandria and solid NiSi from the Materials Project. That heat depends on how stable solid BaNiSi₂ really is, for which only a predicted structure was used. The higher that is, the less dissolves.", "Relaxing moves the nearest atoms: 1 Co by 0.21 Å outwards; 3 Ni by 0.20 Å outwards on average; 6 Si by 0.20 Å outwards on average. By the cell's stress and the host's bulk modulus, each atom of Ba would swell the crystal by 29.3 Å³, or 230% of a mean atom's volume. For the fixed cell's strain, 0.50 eV has been taken off its energy there. For so large a misfit, larger cells changed the heats by up to 0.2 eV in our tests. No moment was put on the solute.", "Its binding energy with a vacancy of Si at 2.65 Å is 3.99 eV, so they attract. There the Ba, which is on Si, moves 1.33 Å towards the empty site, which is 50% of the way. With other neighbours it is 3.87 eV for Si at 2.70 Å, 2.75 eV for Ni at 2.32 Å and 2.75 eV for Co at 2.30 Å. Each is counted from the solute and the vacancy in cells of their own, with every cell corrected for its strain. With the vacancy of Ni at 2.32 Å, the Ba has gone 42% of the way to that site, and the pair might part more easily by leaving it there. With the vacancy of Co at 2.30 Å, the Ba has gone 34% of the way to that site, and the pair might part more easily by leaving it there. A lone vacancy takes 1.17 eV on Si, 2.08 eV on Ni and 2.56 eV on Co, in the growth for which the heat of solution is given. A kind that takes over 0.3 eV more than the cheapest is rare, and its binding doesn't count."]}, "run_times": {"this_property": ["Choice of a supercell: 2 s on 16 vCPUs (AMD EPYC).", "r²SCAN single point, 3 runs (12 atoms, 1,372 k-points): 10 to 15 s each on 4 vCPUs (AMD EPYC), summing to 39 s.", "r²SCAN single point, 20 runs: from 14 s (47 atoms, 3×3×3 k-mesh, spin-polarised) to 3.9 min (47 atoms, 7×7×7 k-mesh) on 16 vCPUs (AMD EPYC), summing to 23 min.", "r²SCAN relaxation in a fixed cell, 20 runs (3×3×3 k-mesh): from 12 s (47 atoms, 5 steps) to 63 s (47 atoms, 10 steps) on 16 vCPUs, summing to 10 min.", "Together these used 8.7 vCPU-hours.", "Its runs, timed or not, include those on the perfect crystal, but not any shared ones behind its elements' energies and its competing phases."]}}